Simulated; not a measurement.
{"formula": "Cu2ZnGeTe4", "space_group": "I-4", "property": "phonon-limited electrical resistivity", "method": {"name": "An attempt at harmonic phonons and their coupling to the electrons by linear response in PBEsol, with spin–orbit coupling, and then at the Boltzmann equation, whose result our own script scales to the converged plasma energy", "program": "dft"}, "notes": ["The second relaxation and the linear response have no dispersion forces.", "The second relaxation has no spin–orbit coupling.", "It's in PBEsol since we don't run r²SCAN's linear response with spin–orbit coupling.", "The remaining notes are on the crystal's structure and ground state.", "r²SCAN+rVV10 puts Cu's and Ag's filled d levels too high, so such a compound's gap is typically 0.6 to 1.1 eV too narrow, and can close."], "caution": "Some of these results are doubtful; see the notes after them.", "values": {"resistivity_300K_microohm_cm": null}, "structure": {"cell": {"a": 5.991, "c": 11.923}, "sites": [["Cu", "2a", 0, 0, 0], ["Cu", "2c", 0, 0.5, 0.25], ["Zn", "2b", 0, 0, 0.5], ["Ge", "2d", 0, 0.5, 0.75], ["Te", "8g", 0.239, 0.2491, 0.1236]], "relaxed_in": "r²SCAN+rVV10", "starting_structure": "a calculated one from the Materials Project"}, "ground_state": {"method": "r²SCAN+rVV10", "program": "dft", "energy_above_hull_meV_per_atom": 11, "magnetic_order": "none"}, "notes_on_the_results": {"notes": ["No value is given. It is a semimetal or a poor metal, with a plasma energy of 0.9 eV in PBEsol, whose few carriers depend too much on the functional and the mesh. There were 2 runs, in which the phonons' mesh, the k-points and the Fermi surface's mesh stood for supercells of the following widths. At 12, 36 and 95 Å, some phonons came out imaginary between the calculated wavevectors. At 17, 34 and 101 Å, the plasma energy was too low, and λ was 0.052.", "The run for the linear response has 3.2 times as many states at the Fermi level as the ground state's, so its coupling could be that of another state. Relaxed again, its volume is 0.7% smaller. The run's numbers follow all the same. They may be far off.", "The DFT code relaxed the crystal again in PBEsol, where its volume is 0.7% smaller. Linear response gave its harmonic phonons and their coupling to the electrons, with spin–orbit coupling, on a mesh that stands for a supercell 17 Å wide. The electrons' smearing of 0.4 eV, with which the phonons were calculated, can hide a weak charge-density wave. For the sums over the Fermi surface, the phonons and their coupling were interpolated onto a much denser mesh.", "By the Boltzmann equation, phonons give a perfect crystal 70.9 μΩ cm at 300 K, as the inverse of its mean conductivity. It is 68.2 in the plane of a and b, and 76.8 along c.", "Carriers, in PBEsol: a plasma energy of 0.94 eV, 0.06 states per eV per atom at the Fermi level, and a root mean square speed of 0.38 × 10⁶ m/s. The plasma energy is a root mean square over directions. It is 0.954 in the plane of a and b, and 0.909 along c.", "Scattering: λ = 0.05, and λ_tr = 0.05 with each collision counted by how much it turns the current. Half of λ_tr comes from phonons under 14.8 meV. The lifetime, by Drude's formula, is 78.3 fs.", "In μΩ cm, the resistivity is 1207 λ_tr over the square of the plasma energy in eV, times 0.97 for how fully 300 K excites the phonons, and times 0.99 for the rest: the current favours the states that scatter least, and the bands change within kT of the Fermi level. With only the temperature and the phonons' excitation changed, as in Ziman's formula, it rises by 0.351% per K at 300 K, and falls to 13.4 μΩ cm at 77 K, where that formula errs high. Half of the resistivity at 77 K comes from phonons under 8.6 meV.", "The mean free path, weighted by the current, is 30.1 nm. A square wire 8 nm wide along a, the best of three directions at right angles, would have 216 μΩ cm, if its walls scatter every electron diffusely. Wires in other directions may differ: in our two tests on cubic metals, they gave up to 7% more in NiAl, and about twice as much in ReO₃.", "By Drude's formula, the resistivity is scaled from the plasma energy on the Fermi surface's mesh to the converged one. The mean free path isn't scaled, and its change with the mesh isn't given. With an eighth of the points on the mesh for the Fermi surface, the resistivity comes out 2% higher, and the wire's differs by 1%. The full mesh's density of states is within 3% of the converged one. These numbers are from the run at 17, 34 and 101 Å. At q = (0.5, 0, 0.5) in the reciprocal axes of the cell that is given, where a distortion would double the primitive cell, the phonons are merely interpolated, so an instability there could be missed."], "on_the_method": {"known_error": "In our tests on 16 heavy metals it gave 0.6 to 1.3 times the measured resistivities, and typically 0.85 times. Those runs had passed the checks that this one failed."}}, "run_times": {"this_property": ["PBEsol single point, 2 runs (8 atoms): 6 s (4×4×4 k-mesh) and 20 s (432 k-points) on 4 vCPUs (AMD EPYC).", "PBEsol relaxation (8 atoms, 200 k-points, 5 steps): 14 s on 4 vCPUs (AMD EPYC).", "PBEsol+SOC DFPT electron–phonon coupling with its ground state, Boltzmann resistivity and Eliashberg equations, stopped early after an imaginary phonon (8 atoms, 243 k-points, 9-point q-mesh): 14 h on 60 vCPUs (Intel Xeon).", "PBEsol+SOC DFPT electron–phonon coupling with its ground state, Boltzmann resistivity and Eliashberg equations (8 atoms, 128 k-points, 16-point q-mesh, 3,456-point fine k- and q-mesh): 6.2 h on 60 vCPUs (Intel Xeon).", "Together these used 1189 vCPU-hours."]}}